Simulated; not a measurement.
{"formula": "AgB4O6F", "space_group": "C2", "property": "quasiparticle band gap", "method": {"name": "G₀W₀ from r²SCAN with the DFT code's correction for the incomplete basis, without phonons or spin–orbit coupling, but for the values that name the coupling", "program": "The DFT code, with the basis correction from", "known_error": "In our tests on 29 compounds of Ag, G₀W₀ from r²SCAN with the basis correction and the self-energy's diagonal alone missed 16 measured band gaps by 0.2 eV on average (by 7% in the median) and by 0.4 at worst, and was too wide in 4 and too narrow in 12. It lay from 0.27 eV below to 0.70 eV above the 13 measured optical gaps, which excitons can lower, and differed from them by 9% in the median. Spin–orbit coupling was included in those tests."}, "notes": ["For the gap with spin–orbit coupling, each band edge is moved as the coupling moves it in r²SCAN.", "Excitons absorb light below this gap: by some tens of meV in a covalent semiconductor, by up to several tenths of an eV in an oxide, and by 1 to 4 eV where molecular ions or separate groups, such as NO₂⁻ or VO₄³⁻, hold them.", "Coordinates of k are in the reciprocal axes of the conventional cell."], "caution": "Some of these results are doubtful; see the notes after them.", "structure": {"cell": {"a": 11.402, "b": 6.558, "c": 7.847, "beta": 109.31}, "sites": [["Ag", "4c", 0.1473, 0, 0.2229], ["B", "4c", 0.0604, 0.3124, 0.8246], ["B", "4c", 0.0968, 0.6654, 0.7868], ["B", "4c", 0.12, 0.5416, 0.2919], ["B", "4c", 0.1935, 0.0142, 0.8103], ["O", "4c", 0.0259, 0.7049, 0.2621], ["O", "4c", 0.0622, 0.3484, 0.2103], ["O", "4c", 0.0995, 0.1132, 0.8526], ["O", "4c", 0.1419, 0.468, 0.8283], ["O", "4c", 0.1873, 0.8058, 0.7982], ["O", "4c", 0.2127, 0.617, 0.2182], ["F", "4c", 0.1742, 0.5094, 0.4796]], "relaxed_in": "r²SCAN", "starting_structure": "a guess, made by putting other elements into another crystal's structure, and relaxing or resizing it with learned potentials"}, "values": {"band_gap_eV": 7.5, "gap_type": "direct, or nearly so", "valence_top_at": "Γ", "conduction_bottom_at": "Γ", "least_direct_gap_eV": 7.5, "numerical_error_eV": 0.37, "quasiparticle_weight_at_valence_top": 0.81, "quasiparticle_weight_at_conduction_bottom": 0.87, "gap_between_the_same_states_in_r²SCAN_eV": 4.01, "gap_between_the_same_states_with_bare_exchange_eV": 14.5, "band_gap_with_spin_orbit_eV": 7.39, "least_direct_gap_with_spin_orbit_eV": 7.39}, "ground_state": {"method": "r²SCAN", "program": "dft", "energy_above_hull_meV_per_atom": 1, "band_gap_eV": 4.01, "magnetic_order": "none"}, "notes_on_the_results": {"notes": ["Other k-points, in another valley or along a flat band, lie so near an edge in energy that whether the gap is direct is too close to tell. Taken at face value, the valence band is 0.01 eV lower at the zone-boundary point k = (0, 0, 0.5) than at Γ.", "On 18 k-points, with the screening and the empty bands cut off at 100 eV, G₀W₀'s gap is an unconverged 6.58 eV between the final edge states. Extrapolating the mesh, from 9 and 18 points, changes that by 0.00 eV. The DFT code's own correction for the incomplete basis, taken from two further runs on that finer mesh, one without it and one with it and with the program's own choice of bands and screening cutoff, changes it by +0.92 eV. The numerical error is about ±0.37 eV, mostly from the basis. The basis's share of that error isn't measured for this crystal, but is taken as 40% of the correction, and at least 0.25 eV.", "The compact d levels of Ag converge very slowly with the basis in GW, so where they form a band edge, the gap rests on the DFT code's correction for that basis, and may be off by a few tenths of an eV.", "As is usual, this G₀W₀ takes only the self-energy's diagonal, and linearises the quasiparticle equation. The weights Z are from the runs without the basis correction.", "The DFT code gives the quasiparticle levels and their correction for the basis, and our own scripts extrapolate them in k-points and interpolate them onto a denser mesh of k-points."]}, "run_times": {"this_property": ["G₀W₀@r²SCAN quasiparticle energies with their ground state (24 atoms, 9 k-points, 703 bands, 100 eV screening cutoff): 42 s on 4 vCPUs (Intel Xeon).", "G₀W₀@r²SCAN quasiparticle energies with their ground state (24 atoms, 18 k-points, 703 bands, 100 eV screening cutoff): 23 s on 16 vCPUs (AMD EPYC).", "r²SCAN single point with band energies, 2 runs (24 atoms, 30 k-points): 19 s (bands at 1 k-point) and 28 s (bands at 8 k-points) on 4 vCPUs (Intel Xeon).", "G₀W₀@r²SCAN quasiparticle energies without the basis correction, with their ground state (24 atoms, 18 k-points, 703 bands, 100 eV screening cutoff): 3.1 min on 4 vCPUs (Intel Xeon).", "G₀W₀@r²SCAN quasiparticle energies with the basis correction, with their ground state (24 atoms, 18 k-points, 437 bands, 101 eV screening cutoff): 3.8 min on 4 vCPUs (Intel Xeon).", "r²SCAN+SOC single point with band energies (24 atoms, 30 k-points, with a search for the band edges over many further k-points): 28 s on 16 vCPUs (AMD EPYC).", "Together these used 47 vCPU-minutes."]}}